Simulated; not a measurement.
{"material": "amorphous Ge₃₆S₅₀Se₁₄", "nominal_atomic_percent": {"Ge": 36.0, "S": 50.0, "Se": 14.0}, "how_its_cells_were_made": "A learned potential (a NEP) cooled 6 melts of about 100 atoms (starting temperature 1200 K) at 0.7 K/ps, under 0.3 GPa, and another, PET-MAD, annealed them. VASP, in r²SCAN+rVV10 without spin, then relaxed each glass's atoms and volume at 0 K. The melts were cooled under a load, which was chosen to bring six trial glasses near their measured densities. So fast a quench leaves more disorder than a real glass has, and the composition may really crystallise or unmix.", "cell": "Number 1 of 6. One cell's values scatter about the glass's.", "atoms_in_the_cell": {"Ge": 36, "S": 50, "Se": 14}, "structure": {"method": "A learned potential's quench, last relaxed in r²SCAN+rVV10 by our DFT code.", "cubic_cell_side_angstrom": 14.031, "positions_angstrom": {"Ge": [[14.02, 7.45, 5.33], [12.25, 6.14, 7.88], [6.34, 4.04, 10.42], [9.06, 10.97, 7.88], [3.02, 7.45, 4.1], [9.64, 4.35, 9.02], [12.3, 9.93, 2.94], [8.17, 4.5, 13.63], [9.47, 5.94, 10.99], [10.47, 12.04, 4.86], [0.49, 1.43, 5.05], [3.46, 5.82, 11.69], [11.91, 9.55, 13.65], [9.66, 0.08, 2.2], [2.89, 8.9, 10.33], [1.8, 4.13, 13.44], [0.98, 0.36, 9.89], [4.45, 0.39, 5.36], [12.76, 3.19, 10.05], [10.21, 3.37, 3.3], [2.59, 8.16, 7.48], [10.63, 9.36, 10.87], [13.87, 1.4, 12.89], [13.93, 2.79, 2.11], [1.23, 10.28, 13.67], [11.4, 9.2, 6.49], [7.01, 2.86, 4.48], [3.18, 12.22, 11.71], [1.99, 13.34, 6.65], [6.16, 0.44, 2.19], [7.72, 12.28, 13.85], [7.99, 8.54, 1.14], [7.94, 1.14, 10.36], [7.54, 5.97, 3.08], [6.67, 12.26, 10.19], [5.22, 8.57, 2.59]], "S": [[9.93, 13.13, 0.28], [1.58, 7.39, 9.32], [7.24, 5.74, 11.66], [14.01, 5.61, 6.6], [1.99, 1.98, 12.98], [3.98, 9.58, 8.51], [9.85, 10.05, 12.84], [8.95, 12.67, 6.43], [12.62, 5.44, 9.96], [13.18, 11.32, 0.05], [9.15, 2.52, 5.05], [1.0, 13.08, 4.73], [13.61, 13.72, 11.47], [1.26, 5.51, 11.78], [0.71, 2.51, 9.25], [10.03, 10.52, 3.32], [4.19, 6.6, 2.43], [7.52, 3.79, 8.5], [6.31, 2.3, 11.72], [12.45, 8.33, 8.24], [9.21, 9.11, 6.64], [9.75, 2.22, 1.49], [7.81, 13.45, 3.28], [4.29, 13.78, 3.24], [7.19, 10.47, 8.95], [6.14, 0.06, 0.07], [5.92, 9.66, 0.86], [1.69, 2.37, 3.28], [11.24, 13.86, 3.79], [3.78, 9.56, 3.95], [10.27, 5.46, 7.14], [4.05, 7.97, 11.98], [6.92, 6.17, 0.92], [0.47, 12.96, 8.24], [11.92, 7.9, 4.71], [6.23, 1.52, 6.08], [3.98, 4.7, 13.56], [6.23, 2.67, 2.44], [9.32, 7.86, 9.87], [6.38, 14.02, 8.97], [11.71, 8.26, 1.36], [0.96, 6.98, 3.42], [4.09, 12.58, 6.63], [12.53, 3.06, 12.25], [0.25, 4.64, 0.9], [7.31, 8.18, 3.58], [8.25, 13.0, 11.57], [6.52, 5.03, 4.81], [1.62, 10.64, 11.07], [5.17, 11.21, 11.53]], "Se": [[12.39, 11.29, 6.06], [2.48, 12.44, 13.92], [12.49, 3.59, 3.85], [4.27, 4.89, 9.65], [1.1, 9.41, 6.15], [3.29, 0.1, 10.31], [10.89, 2.3, 8.95], [3.61, 6.48, 6.19], [10.32, 5.8, 13.13], [10.88, 11.23, 9.4], [9.86, 5.68, 2.94], [12.7, 8.51, 11.65], [2.66, 1.65, 6.48], [13.14, 0.81, 1.01]]}}, "density": {"method": "The volume that VASP's r²SCAN+rVV10 gave after the learned potential's quench.", "known_error": "It was about 4% under the measured density in 32 chalcogenide glasses and films.", "g_per_cm3": 3.2}, "thermal_conductivity": {"method": "Calculated by the harmonic theory of Allen and Feldman, in r²SCAN+rVV10 without spin, by our plane-wave PAW DFT code. That relaxed the cell's atoms again at its volume, to 0.003 eV/Å, and found its force constants by perturbation theory, at 300 eV and Γ. They were interpolated to 4×4×4 wavevectors, with the long-ranged forces of the Born charges. A mode's diffusivity sums its couplings to the others by the heat flux, and we gave that sum's delta function a Gaussian's standard deviation of 0.57 meV, which is four spacings of the lower half of the modes. The modes have Bose–Einstein statistics, and the structure is frozen at every temperature. Anharmonicity, the long free paths of sound waves, any electrons' heat and a film's interfaces are left out.", "known_error": "It usually reads low, and it failed its check on changes. For about 35 chalcogenide glasses and films at room temperature, it gave a median of about 0.75 of the measured value, and 0.6 to 1.15 for eight in ten. Most bulk selenides read about 0.7, as did Ge₂Sb₂Te₅, the best-measured film, while one laboratory's films and two Te-rich glasses mostly read high. It followed the changes among bulk Ge–Ga–Se glasses, but among like tellurides it did worse than assuming none. Other temperatures are unchecked, and many such glasses soften or crystallise below 600 K.", "at_300_k_w_per_m_k": 0.192, "along_x_y_and_z_at_300_k_w_per_m_k": [0.207, 0.161, 0.207], "by_temperature_w_per_m_k": {"100 K": 0.156, "150 K": 0.174, "200 K": 0.183, "250 K": 0.188, "300 K": 0.192, "400 K": 0.195, "500 K": 0.197, "600 K": 0.198}, "notes_on_the_results": {"cautions": ["It had an imaginary mode of 0.6 cm⁻¹ at Γ, and was pushed along that and relaxed again."]}}, "dielectric_response": {"method": "Perturbation theory in r²SCAN+rVV10 by our DFT code, on one shifted k-point, with the ions' part from the harmonic modes at Γ. One soft mode can dominate that part in a cell.", "known_error": "These weren't checked against measurements, and defect levels in a quenched cell's gap can inflate them. In 99 chalcogenide cells the electronic constant was a median 6% above that of a method in VASP, and the static one 9%.", "electronic_dielectric_constant": 5.2, "static_dielectric_constant": 7.79, "mean_born_charges_e": {"Ge": 2.46, "S": -1.45, "Se": -1.12}}, "run_times": ["r²SCAN+rVV10 relaxation, perturbation theory with a field and Allen–Feldman sums in our DFT code (100 atoms): 1,431 s on 16 vCPUs (AMD EPYC)."]}